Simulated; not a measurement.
{"formula": "SrCu2O3", "space_group": "Cmmm", "property": "lattice thermal conductivity", "of": {"temperature_K": 600}, "method": {"name": "the phonons' Boltzmann equation with three-phonon, four-phonon and isotope scattering but none by spins, and wave-like tunnelling between branches, on forces from r²SCAN", "program": "The DFT code, phono3py 4.13 and FourPhonon 1.3, with our own scripts for the force constants", "known_error": "In our test of r²SCAN near 300 K on 7 crystals with such strongly damped phonons, it was typically a factor of 1.4 from the measured value, and mostly too low. None of those was a metal or a magnet, or held hydrogen."}, "notes": ["The conductivity is a mean over directions, for the perfect lattice as it is at 0 K, whether or not that survives to this temperature.", "The force constants were fitted to the forces in 76 randomly displaced supercells, with Born charges found by perturbation theory with PBEsol+U, on the crystal as relaxed in that, with a U of 7 eV on Cu.", "The strongest bonds set the cubic forces' share, which says little of a loosely held atom.", "The carriers' medians are weighted by the heat that each mode carries, and that of the free path needn't be the product of the other two. These medians follow whichever modes still carry the heat, so more scattering can raise them.", "The carriers' speed along a direction is only its part that way, and the figures that name no direction are of the mean.", "Branches are counted from the lowest at each wavevector.", "The phonons' mesh has 1,950 wavevectors, and a listed mode's share of the heat is that of all its equivalent wavevectors together. The modes nearest Γ also stand for the longer waves that the mesh misses, so their shares, and those of the lowest frequencies, depend on the mesh.", "Tunnelling between branches is in the conductivity, and is left out of the shares of the heat and of the medians.", "The grains' walls are taken to scatter every phonon. The values by axis within one grain have the bulk crystal's tunnelling.", "An element's sites are numbered in the order in which the structure lists them.", "The heat capacity and the diffusivity too are the vibrations' alone.", "Wavevectors q are in the reciprocal axes of the conventional cell. After ≡ comes the shortest equivalent one.", "The remaining notes are on the crystal's structure and ground state.", "The measured crystal that matches it was made under high pressure, and may be only metastable at normal pressure.", "r²SCAN can choose the wrong magnetic order, or give one to a crystal that really has none."], "caution": "Some of these results are doubtful; see the notes after them.", "structure": {"cell": {"a": 3.92, "b": 11.526, "c": 3.504}, "sites": [["Sr", "2a", 0, 0, 0], ["Cu", "4j", 0, 0.3347, 0.5], ["O", "2c", 0.5, 0, 0.5], ["O", "4j", 0, 0.1703, 0.5]], "relaxed_in": "r²SCAN", "starting_structure": "a measured one from the Crystallography Open Database"}, "values": {"conductivity_W_per_m_K": 4.0, "conductivity_by_axis_W_per_m_K": {"a": 5.7, "b": 4.2, "c": 2.0}, "isotopically_pure_conductivity_W_per_m_K": 4.0, "conductivity_in_100_nm_grains_W_per_m_K": 3.2, "conductivity_by_axis_within_one_100_nm_grain_W_per_m_K": {"a": 4.8, "b": 3.1, "c": 1.7}, "frequency_below_which_heat_is_carried_in_100_nm_grains_cm-1": {"50%": 97, "90%": 278}, "percent_of_heat_by_the_lowest_three_branches_in_100_nm_grains": 61, "lattice_thermal_diffusivity_mm2_per_s": 1.3, "isochoric_heat_capacity_MJ_per_m3_K": 2.99, "heat_carriers": {"median_free_path_nm": 8.0, "median_speed_km_per_s": 3.3, "median_lifetime_ps": 2.7, "percent_of_heat_capacity_that_carries_half_the_heat": 1.5}, "heat_carriers_along_the_best_direction": {"median_speed_km_per_s": 2.9, "median_lifetime_ps": 1.9, "percent_of_heat_capacity_that_carries_half_the_heat": 1.8}, "heat_carriers_along_the_worst_direction": {"median_speed_km_per_s": 2.0, "median_lifetime_ps": 3.1, "percent_of_heat_capacity_that_carries_half_the_heat": 0.63}, "frequency_below_which_heat_is_carried_cm-1": {"50%": 77, "90%": 258}, "percent_of_heat_by_frequency_cm-1": {"0 to 50": 30, "50 to 100": 32, "100 to 150": 12, "150 to 200": 8, "200 to 250": 7, "250 to 300": 5, "300 to 350": 1, "350 to 400": 0, "400 to 450": 1, "over 450": 4}, "percent_of_heat_by_branch": {"1": 19, "2": 28, "3": 22, "4": 4, "5": 2, "6": 3, "7 to 18": 22}, "modes_that_carry_the_most_heat": [{"branch": 2, "at": "q = (0, 1/5, 0)", "equivalent_wavevectors": 2, "frequency_cm-1": 26, "speed_km_per_s": 4.4, "lifetime_ps": 100, "percent_of_heat": 5.0}, {"branch": 2, "at": "q = (1/13, 0, 0)", "equivalent_wavevectors": 2, "frequency_cm-1": 29, "speed_km_per_s": 4.3, "lifetime_ps": 73, "percent_of_heat": 4.1}, {"branch": 2, "at": "q = (1/13, 0, 1/15)", "equivalent_wavevectors": 4, "frequency_cm-1": 31, "speed_km_per_s": 4.0, "lifetime_ps": 32, "percent_of_heat": 2.6}, {"branch": 3, "at": "q = (1/13, 1/5, 1/15)", "equivalent_wavevectors": 8, "frequency_cm-1": 68, "speed_km_per_s": 7.0, "lifetime_ps": 5.7, "percent_of_heat": 2.4}, {"branch": 3, "at": "q = (1/13, 1/5, 0)", "equivalent_wavevectors": 4, "frequency_cm-1": 66, "speed_km_per_s": 7.3, "lifetime_ps": 8.1, "percent_of_heat": 2.1}, {"branch": 3, "at": "q = (0, 1/5, 1/15)", "equivalent_wavevectors": 4, "frequency_cm-1": 46, "speed_km_per_s": 6.5, "lifetime_ps": 8.2, "percent_of_heat": 1.6}, {"branch": 2, "at": "q = (0, 1/5, 1/15)", "equivalent_wavevectors": 4, "frequency_cm-1": 30, "speed_km_per_s": 3.9, "lifetime_ps": 21, "percent_of_heat": 1.5}, {"branch": 3, "at": "q = (0, 1/5, 0)", "equivalent_wavevectors": 2, "frequency_cm-1": 43, "speed_km_per_s": 7.3, "lifetime_ps": 11, "percent_of_heat": 1.4}], "heat_capacity_weighted_anharmonic_linewidth_percent_of_frequency": 5.6, "cubic_forces_at_classical_thermal_displacements_percent_of_harmonic": 29, "four_phonon_percent_of_heat_carrying_phonons_scattering": 13, "tunnelling_percent_of_conductivity": 10}, "ground_state": {"method": "r²SCAN", "program": "dft", "energy_above_hull_meV_per_atom": 8, "magnetic_order": "antiferromagnetic"}, "notes_on_the_results": {"notes": ["The forces are those of the antiferromagnetic state that was calculated, at 0 K. Its spins then have less symmetry than the crystal, so the fit averages the force constants over their domains, and misses the harmonic forces by 2.3%. Heat that the spins carry is left out, and so is their scattering of phonons. That scattering would lower the lattice's part, above all where the spins are disordered. In our test at 300 K, MnF₂, MnO and MnTe, and NiO and Fe₂O₃ with a U, came out at 0.7 to 1.4 times their measured conductivities, but Cr₂O₃ at 3.4 times.", "The conductivity would be 15% higher without four-phonon scattering, and 1% lower in the relaxation-time approximation.", "Our own correction for the longest sound waves, which phono3py's mesh samples poorly, gives 10% of the conductivity.", "Tunnelling isn't calculated again for the mean values without four-phonon scattering, with one isotope of each element and in grains, but is held at 0.38 W/(m K).", "By the fitted force constants, the lowest optical mode at Γ is 125 cm⁻¹, moving the atoms mostly along c, with 39% of its kinetic energy on Sr, 38% on O (21% on O1 and 17% on O2) and 23% on Cu; and the lowest mode of the waves that double the cell, at the zone-boundary point q = (1, 0, 0) ≡ (0, 1, 0), is 33 cm⁻¹, moving the atoms mostly along c, with 44% of its kinetic energy on Sr, 34% on Cu and 22% on O (16% on O1). Under 40 cm⁻¹ the fit can be off by tens of cm⁻¹, and can hide a weak instability.", "At 600 K its phonons are strongly damped. Heat then also shifts their frequencies, which is left out, and can change the value by a third or more.", "A separate calculation of its harmonic spectrum, by frozen waves, found no imaginary mode at its own wavevectors.", "The remaining notes are on the crystal's structure and ground state.", "Without a U, the gap in r²SCAN of a compound with moments on an open d shell can be several times too narrow."]}, "run_times": {"this_property": ["Drawing of randomly displaced supercells: 1 s on 4 vCPUs (AMD EPYC).", "r²SCAN single point, 80 runs (spin-polarised): from 15 s (48 atoms, 12 k-points) to 62 s (60 atoms, 3×3×3 k-mesh) on 16 vCPUs (AMD EPYC), summing to 36 min.", "PBEsol+U single point, 5 runs (12 atoms, spin-polarised): from 4 s (45 k-points, light settings) to 12 s (245 k-points) on 4 vCPUs (AMD EPYC), summing to 35 s.", "PBEsol+U search for the lowest filling of the orbitals, 2 runs (12 atoms, 18 k-points, spin-polarised, light settings): 4 to 5 s each on 4 vCPUs (AMD EPYC).", "PBEsol+U relaxation (12 atoms, 60 k-points, spin-polarised, 7 steps): 14 s on 4 vCPUs (AMD EPYC).", "PBEsol+U single point with band energies, 4 runs (12 atoms, 245 k-points, spin-polarised): from 9 s (bands at 30 k-points) to 12 s (bands at 72 k-points) on 16 vCPUs (AMD EPYC), summing to 41 s.", "PBEsol+U DFPT permittivity and Born charges with their ground state (12 atoms, 100 k-points, 384-point k-mesh for the field's response in a reduced basis, spin-polarised): 2.1 min on 16 vCPUs (AMD EPYC).", "phono3py and FourPhonon, phonon Boltzmann transport with three-phonon scattering and randomly sampled four-phonon processes, after a fit of force constants to given forces (6 atoms, 1,950 three-phonon q-points): 3.7 min on 16 vCPUs (AMD EPYC).", "Together these used 11 vCPU-hours."]}}